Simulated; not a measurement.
{"material": "amorphous Hf₄₄Y₃₁Al₂₅ oxide", "family": "amorphous high-κ oxides", "design": {"base": "Hf", "second": "Y", "second_percent": 31, "third": "Al", "third_percent": 25, "fourth": null, "fourth_percent": 0, "nitrogen": 0}, "nominal_atomic_percent": {"Al": 9.19, "Hf": 16.18, "O": 63.24, "Y": 11.4}, "method": "One cell of this glass, which learned potentials quenched from the melt and DFT then relaxed. One cell's values scatter about the glass's. Springs kept the hot anions from pairing. So fast a quench leaves more disorder than a real glass has, and the composition may really crystallise or unmix. VASP then calculated the cells in r²SCAN+rVV10 at one k-point, without spin. A cell counts as relaxed if no force is over 0.15 eV/Å. A learned potential proposes how the ions follow a strain or a field, and directions in which it slides are pinned. That can leave one cell's modulus a fifth too high. The moduli are Voigt's averages, an upper bound. Neighbours are counted within 1.32 times the cation's usual distance to its three nearest anions, and their means are over the cations. The mean bond length averages each kind of bond's median. The formation energy is from the elements' crystals and molecules, whose runs had their own cutoff and k-meshes, with no correction. The electrons' responses are plain r²SCAN's. The spectrum is of independent electrons on a finer mesh, with the empty bands raised by HSE06's shift. Tauc's line is fitted where α is 30,000 to 200,000 per cm, and no gap is given where it ends well below the cells' lowest transitions. The index is at 633 nm, from ε∞ in a finite field, with that spectrum's dispersion.", "check_against_measurements": {"summary": "Against measurements on dense films and bulk glasses of oxides and oxynitrides, this method's mean error, and its root-mean-square error in a change, were: density 1% low and 5% (45 cases); Young's modulus 18% low and 21% (29 cases); index 1% high and 3% (34 cases); dielectric constant κ 3% low and 37% (76 cases); Tauc gap 13% low and 23% (31 cases, and 1 with no value). Over amorphous materials of all sorts, they were 1% high and 2% for 50 bond lengths, and 1% high and 13% for 53 coordination numbers. No formation energy or thermal conductivity was compared.", "properties": {"density": {"bar": "met", "least_change_taken_as_resolved": "12%"}, "Young's modulus": {"bar": "missed, with an error in a change of 21% (23% among films), against a bar of 11% and 64% for predicting no change", "least_change_taken_as_resolved": "26%"}, "refractive index": {"bar": "missed, with an error in a change of 4.1% among films, against a bar of 3.5% and 19% for predicting no change", "least_change_taken_as_resolved": "7%"}, "dielectric constant κ": {"bar": "missed, with an error in a change of 37% (45% among films), against a bar of 15% and 90% for predicting no change", "least_change_taken_as_resolved": "57%"}, "Tauc gap": {"bar": "missed, with an error in a change of 23%, against a bar of 9% and 39% for predicting no change", "least_change_taken_as_resolved": "26%"}, "mean bond length": {"bar": "missed, with an error in a change of 2.7% among films, against a bar of 2% and 22% for predicting no change", "least_change_taken_as_resolved": "4%"}, "mean coordination number": {"bar": "missed, with an error in a change of 13% (15% among films), against a bar of 10% and 69% for predicting no change", "least_change_taken_as_resolved": "17%"}}}, "atoms_in_the_cell": {"Al": 10, "Hf": 16, "O": 65, "Y": 12}, "density_g_per_cm3": 6.664, "youngs_modulus_gpa": 142.74, "mean_coordination": 5.947, "mean_bond_length_angstrom": 2.135, "formation_energy_ev_per_atom": -3.643, "bulk_modulus_gpa": 121.762, "shear_modulus_gpa": 54.705, "failures": [], "structure_from_the_learned_potential": {"cubic_cell_side_angstrom": 10.983, "positions_angstrom": {"Al": [[5.806, 5.86, 3.283], [3.159, 1.835, 8.148], [4.476, 7.626, 0.934], [3.465, 4.544, 1.77], [5.361, 9.168, 3.063], [5.808, 2.146, 6.738], [10.597, 5.397, 10.963], [2.304, 6.998, 5.888], [5.063, 5.156, 6.15], [9.088, 5.449, 2.497]], "Hf": [[7.453, 3.329, 4.201], [6.947, 7.429, 6.305], [10.038, 0.884, 10.558], [4.359, 10.624, 10.71], [9.921, 10.716, 6.8], [7.344, 10.722, 5.041], [9.206, 2.927, 7.514], [4.486, 7.679, 8.487], [1.233, 7.026, 2.625], [4.437, 4.565, 9.909], [7.504, 0.582, 1.62], [1.954, 7.041, 10.443], [10.22, 4.925, 5.294], [9.621, 8.661, 1.074], [1.408, 1.35, 5.523], [2.459, 2.213, 0.17]], "O": [[10.427, 6.243, 3.629], [2.875, 0.363, 7.085], [3.836, 5.873, 0.517], [8.455, 4.119, 5.979], [9.149, 2.46, 9.453], [10.139, 4.521, 1.372], [2.801, 3.295, 9.356], [2.876, 0.771, 9.661], [3.191, 1.751, 4.525], [3.259, 8.843, 9.735], [3.249, 6.062, 8.925], [0.523, 2.122, 0.263], [5.625, 0.629, 5.879], [6.373, 4.377, 9.998], [10.962, 10.253, 0.566], [0.846, 10.439, 5.914], [5.55, 6.109, 7.521], [7.76, 7.418, 8.18], [5.625, 10.856, 9.257], [8.65, 6.806, 1.393], [0.022, 8.745, 2.777], [5.505, 7.458, 10.287], [8.295, 9.768, 1.929], [6.298, 10.747, 3.174], [8.761, 8.455, 10.277], [0.692, 3.567, 4.755], [9.209, 9.982, 4.944], [5.941, 6.164, 5.02], [7.946, 10.462, 7.103], [8.9, 6.89, 5.819], [2.209, 2.814, 6.895], [8.033, 0.291, 10.518], [0.722, 6.333, 6.315], [10.475, 4.525, 7.429], [0.818, 7.778, 9.088], [1.146, 5.163, 10.141], [10.67, 0.028, 8.757], [0.275, 6.958, 0.727], [5.675, 0.986, 0.639], [5.6, 3.541, 5.635], [6.61, 2.265, 2.744], [3.067, 0.54, 1.232], [1.863, 7.789, 4.402], [4.838, 2.477, 8.18], [10.478, 8.831, 7.168], [2.334, 3.087, 2.093], [5.296, 7.36, 2.536], [8.048, 1.57, 4.88], [7.319, 2.233, 7.597], [0.763, 0.931, 3.576], [3.853, 9.99, 3.67], [9.336, 3.906, 3.642], [4.638, 4.547, 3.108], [9.41, 5.627, 9.742], [6.238, 8.864, 4.834], [4.974, 9.346, 1.185], [9.239, 1.544, 1.503], [3.304, 5.476, 5.979], [4.179, 3.398, 0.512], [3.023, 8.225, 6.959], [5.673, 8.805, 7.361], [10.468, 1.712, 6.543], [7.354, 5.149, 2.976], [2.271, 5.418, 2.818], [2.611, 7.962, 1.308]], "Y": [[1.5, 9.728, 8.259], [10.899, 2.719, 2.484], [1.629, 4.636, 7.948], [7.577, 6.435, 10.408], [9.937, 6.916, 8.03], [7.373, 9.579, 8.986], [10.523, 8.28, 4.951], [2.822, 3.878, 4.436], [6.758, 2.033, 9.694], [1.488, 10.333, 2.34], [4.578, 1.238, 2.856], [4.155, 10.009, 5.875]]}}, "structure_relaxed_by_dft": {"cubic_cell_side_angstrom": 10.925, "positions_angstrom": {"Al": [[5.787, 5.837, 3.253], [3.1, 1.859, 8.105], [4.476, 7.596, 0.912], [3.493, 4.521, 1.709], [5.336, 9.128, 3.044], [5.753, 2.163, 6.758], [10.54, 5.336, 10.901], [2.304, 6.983, 5.825], [5.037, 5.131, 6.111], [9.04, 5.406, 2.481]], "Hf": [[7.387, 3.317, 4.193], [6.917, 7.389, 6.268], [9.998, 0.855, 10.542], [4.322, 10.564, 10.629], [9.854, 10.683, 6.776], [7.26, 10.673, 5.069], [9.14, 2.953, 7.528], [4.469, 7.637, 8.43], [1.208, 6.965, 2.602], [4.421, 4.446, 9.727], [7.458, 0.537, 1.633], [1.982, 6.972, 10.405], [10.139, 4.918, 5.279], [9.598, 8.597, 1.048], [1.383, 1.373, 5.493], [2.421, 2.198, 0.168]], "O": [[10.369, 6.207, 3.598], [2.819, 0.398, 7.052], [3.858, 5.847, 0.46], [8.374, 4.106, 5.971], [9.083, 2.444, 9.457], [10.094, 4.476, 1.377], [2.679, 3.255, 9.287], [2.861, 0.767, 9.595], [3.181, 1.719, 4.504], [3.253, 8.796, 9.692], [3.26, 5.995, 8.856], [0.492, 2.142, 0.29], [5.565, 0.637, 5.928], [6.363, 4.351, 9.944], [0.013, 10.176, 0.556], [0.824, 10.386, 5.861], [5.533, 6.062, 7.486], [7.675, 7.358, 8.152], [5.602, 10.866, 9.188], [8.613, 6.75, 1.36], [0.011, 8.694, 2.754], [5.519, 7.51, 10.218], [8.186, 9.628, 1.885], [6.248, 10.713, 3.192], [8.851, 8.363, 10.132], [0.689, 3.543, 4.721], [9.113, 9.913, 4.941], [5.925, 6.126, 4.986], [7.89, 10.409, 7.111], [8.86, 6.846, 5.797], [2.23, 2.854, 6.813], [8.004, 0.245, 10.488], [0.717, 6.326, 6.235], [10.406, 4.537, 7.391], [0.865, 7.683, 9.006], [1.158, 5.112, 10.107], [10.627, 0.062, 8.72], [0.271, 6.911, 0.707], [5.642, 0.974, 0.646], [5.556, 3.515, 5.607], [6.584, 2.259, 2.717], [3.041, 0.514, 1.202], [1.881, 7.786, 4.341], [4.774, 2.614, 8.189], [10.427, 8.814, 7.156], [2.402, 3.032, 2.094], [5.282, 7.328, 2.513], [7.999, 1.556, 4.864], [7.266, 2.232, 7.594], [0.774, 0.91, 3.562], [3.795, 9.944, 3.618], [9.274, 3.88, 3.646], [4.649, 4.508, 3.065], [9.348, 5.531, 9.679], [6.16, 8.816, 4.802], [4.95, 9.317, 1.188], [9.2, 1.482, 1.542], [3.293, 5.474, 5.917], [4.166, 3.362, 0.441], [3.004, 8.194, 6.919], [5.639, 8.771, 7.314], [10.399, 1.741, 6.544], [7.321, 5.119, 2.945], [2.277, 5.372, 2.751], [2.606, 7.917, 1.306]], "Y": [[1.473, 9.674, 8.232], [10.834, 2.678, 2.505], [1.601, 4.659, 7.876], [7.52, 6.352, 10.352], [9.861, 6.93, 8.048], [7.318, 9.505, 8.984], [10.481, 8.258, 4.935], [2.822, 3.85, 4.387], [6.768, 2.023, 9.714], [1.589, 10.217, 2.412], [4.544, 1.284, 2.793], [4.08, 9.976, 5.827]]}}, "run_times": ["melt and quench on the learned potential PET-MAD-S 1.6 (with VASP's single points, to correct its pressure), 6 runs (98 to 103 atoms): 6,679 to 9,343 s each on 4 vCPUs (AMD EPYC).", "r²SCAN+rVV10 relaxation in VASP, 6 runs (98 to 103 atoms): 365 to 808 s each on 16 vCPUs (AMD EPYC, Intel Xeon).", "r²SCAN response to a field in VASP, 4 runs (98 atoms): 866 to 1,777 s each on 16 vCPUs (AMD EPYC, Intel Xeon).", "r²SCAN+rVV10 force constants in VASP, 4 runs (98 atoms): 633 to 809 s each on 16 vCPUs (AMD EPYC).", "r²SCAN+rVV10 elastic constants in VASP, 6 runs (98 to 103 atoms): 913 to 1,233 s each on 16 vCPUs (AMD EPYC, Intel Xeon).", "HSE06 levels in VASP, 4 runs (98 atoms): 189 to 219 s each on 16 vCPUs (AMD EPYC, Intel Xeon).", "r²SCAN optical spectrum in VASP, 4 runs (98 atoms): 614 to 859 s each on 16 vCPUs (AMD EPYC)."]}